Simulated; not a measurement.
{"formula": "SrGa2O4", "space_group": "P2_1/c", "property": "point defect", "of": {"defect": "La on Sr's site", "site": ["Sr", "4e", 0.2035, 0.1532, 0.1994]}, "method": {"name": "HSE06 supercell at one k-point, with the atoms relaxed from where r²SCAN left them after a search in PBEsol, and corrected for its size, with r²SCAN's changes of energy in a larger supercell of 224 atoms", "program": "VASP 6.6.1, with our DFT code for the band gap and the permittivities, and pydefect 0.10.1 for the correction", "known_error": "Twenty donors' levels were 0.13 eV from measured ones on average, but the eight deeper than 0.1 eV were 0.3 off and the worst 1.2; those tests had no larger supercell and no relaxation in the hybrid."}, "notes": ["Only the nearest neighbours are listed, so longer bonds may be left out. An element's sites are numbered in the order in which the structure lists them.", "The remaining notes are on the crystal's structure and ground state.", "The gap in r²SCAN is typically 20 to 30% too narrow, by our tests."], "caution": "Some of these results are doubtful; see the notes after them.", "structure": {"cell": {"a": 8.119, "b": 10.752, "c": 12.002, "beta": 131.05}, "sites": [["Sr", "4e", 0.2035, 0.1532, 0.1994], ["Sr", "4e", 0.2208, 0.6089, 0.2256], ["Ga", "4e", 0.1683, 0.1144, 0.905], ["Ga", "4e", 0.2585, 0.6142, 0.9296], ["Ga", "4e", 0.3486, 0.1371, 0.5677], ["Ga", "4e", 0.4025, 0.6348, 0.593], ["O", "4e", 0.0829, 0.5353, 0.7498], ["O", "4e", 0.1056, 0.2413, 0.4542], ["O", "4e", 0.1852, 0.7164, 0.4163], ["O", "4e", 0.2449, 0.5197, 0.0524], ["O", "4e", 0.3165, 0.0266, 0.0794], ["O", "4e", 0.3144, 0.1165, 0.8355], ["O", "4e", 0.4524, 0.135, 0.472], ["O", "4e", 0.4637, 0.7176, 0.7516]], "relaxed_in": "r²SCAN", "starting_structure": "a calculated one from the Materials Project"}, "values": {"host_band_gap_eV": 4.57, "stable_charges": [1, 0], "transition_levels": [{"charges": "+1/0", "above_valence_band_eV": 4.53, "below_conduction_band_eV": 0.04, "kind": "shallow donor"}]}, "ground_state": {"method": "r²SCAN", "program": "our DFT code", "energy_above_hull_meV_per_atom": 0, "magnetic_order": "none"}, "notes_on_the_results": {"notes": ["Charges from +1 to −1 were calculated, in a supercell of 112 atoms whose images lie 12.0 Å apart. There, at one mean-value k-point, away from Γ, VASP relaxed 33 defect structures with PBEsol, and then, with r²SCAN, the best at each charge that the defect held. A relaxation stops, often at its first step in the second functional, once it is predicted to gain under 4 meV more in the first or 8 meV in the second, and that gain is counted. One that runs out of steps may have up to 50 meV left. The size correction (after Kumagai and Oba) uses a static permittivity of 8.9 to 13.2 by axis. Each of two sites of Sr had its own search through the charges. The numbers here are for the site Sr1, on which the defect costs least in r²SCAN, to within 0.05 eV, at a charge of +1.", "VASP then relaxed the perfect cell and two of the defect's structures in HSE06, on the same lattice. The perfect cell's atoms moved by up to 0.02 Å, which gained 0.08 eV, and the defect's structures were given the same moves beforehand. The valence-band top is the perfect cell's highest level, moved by r²SCAN's step from its k-point to the true top. The gap of 4.57 eV is HSE06's by our DFT code on r²SCAN's structure, plus the 0.04 eV by which relaxing widened it at the cell's k-point.", "With r²SCAN, VASP also relaxed the states that are stable or nearly so in a larger supercell, of 224 atoms whose images lie 16.1 Å apart, and corrected them likewise. That changed their energies by −0.01 eV at +1. HSE06 wasn't run in that cell, and its energies at those charges are given the same changes.", "As the Fermi level rises through the gap, the defect's charge goes from +1 to 0. (+1/0) is shallow: no deeper state of its electron was found, and a hydrogen-like model with a calculated band mass of 0.37 free-electron masses binds it by roughly 0.041 eV. No negative state was found to be stable in the gap.", "Counting from the valence-band top, the study from r²SCAN's energies, in HSE06's gap of 4.53 eV on r²SCAN's structure, has (+1/0) shallow, about 0.041 eV from the conduction-band bottom by a hydrogen-like model.", "At a charge of +1, it has 7 O at 2.40 to 2.67 Å, where Sr had 7 O at 2.48 to 2.79 Å.", "In HSE06 some of the charge is in a band at a charge of 0, so that state is left out.", "The defect's own relaxation in HSE06 gained 0.01 eV at +1.", "Where La has a partly filled d or f shell, its levels are less sure, since its starting structures and spins come from semilocal functionals, and a hybrid too can misplace such a shell. At a charge of −1 the extra electrons spread widely from each of the search's usual starting structures that settled in PBEsol, whose conduction band lies too low. So four distorted starting structures were relaxed again at a k-point where that band lies 0.63 eV higher. None gave a settled structure with those electrons localised in the gap. A DX centre isn't ruled out.", "The levels on the other site are only for information, and are from r²SCAN's energies in the first supercell, counted from HSE06's valence-band top. On Sr2 it costs 0.13 eV more in mid-gap, and has (+1/0) shallow, about 0.041 eV from the conduction-band bottom by a hydrogen-like model.", "These further numbers aren't settled. A state at a charge of 0 isn't counted, since some of the charge is in a band. If it is counted, then by HSE06's own states, at +1 and 0, (+1/0) lies 0.18 eV inside the conduction band. The energy of so spread an electron depends on the cell. At its one k-point, the perfect crystal's lowest empty level lies 0.44 eV above the conduction-band bottom, and the electron gains up to 0.08 eV by exchange with itself.", "A shallow level's depth isn't the hybrid's own, since the model takes its mass and permittivity from the study in r²SCAN. HSE06 often makes so wide a gap too narrow, by a few tenths of an eV or, in the widest, by over 2 eV, so levels may lie further from one edge or both than is given, and one just inside the true gap may be missed."]}, "run_times": {"this_property": ["Our DFT code, r²SCAN single point (56 atoms, 16 k-points): 11 s on 16 vCPUs (AMD EPYC).", "Our DFT code, HSE06 single point with band energies (56 atoms, 8 k-points, bands at 5 k-points): 5.8 min on 32 vCPUs (AMD EPYC).", "Our DFT code, r²SCAN single point with band energies (56 atoms, 36 k-points, bands at 4 k-points): 20 s on 16 vCPUs (AMD EPYC).", "Our DFT code, r²SCAN DFPT Γ-point phonons, permittivity and Born charges with their ground state (56 atoms, 16 k-points, further k-points of its own for the field's response): 9.4 min on 16 vCPUs (AMD EPYC).", "pydefect, finite-size charge corrections, 37 runs: 2 to 4 s each on 4 vCPUs, summing to 1.8 min.", "Its runs, timed or not, include those on the perfect crystal, and the semilocal search for the defect's structures."]}}